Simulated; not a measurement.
{"formula": "SrAu2S4", "space_group": "I4_1/a", "property": "large polarons", "method": {"name": "r²SCAN, by Fröhlich's model and Feynman's solution of it, from the band masses, the Born charges and the vibrations at Γ", "program": "dft", "known_error": "In our tests on six simple semiconductors and halides, the electrons' coupling lay within 20% of the value that follows from measurements in five (listed by Devreese, arXiv:cond-mat/0004497) and was half of it in CuCl (whose measured phonon we took from memory), and holes, edges of d or f bands and compounds of Pb, Bi or Po weren't tested."}, "notes": ["Spin–orbit coupling is left out. Where an edge is made of the levels of Au, other than s levels, it can change that carrier's mass severalfold, and the other values change with the mass.", "Masses are in electron masses, at the polar phonons' energy from each band edge, and α is the Fröhlich coupling. The model leaves out short-range forces, which can trap a carrier whatever its α.", "Here k is in the reciprocal vectors of the cell that is given."], "caution": "Some of these results are doubtful; see the notes after them.", "values": {"electron_frohlich_coupling": 0.713, "electron_polaron_binding_meV": 14, "electron_polaron_mass_m_e": 1.2, "hole_frohlich_coupling": 0.908, "hole_polaron_binding_meV": 18, "hole_polaron_mass_m_e": 1.9, "mean_longitudinal_polar_phonon_meV": 19}, "structure": {"origin_choice": 2, "cell": {"a": 7.261, "c": 12.067}, "sites": [["Sr", "4a", 0, 0.25, 0.125], ["Au", "8d", 0, 0, 0.5], ["S", "16f", 0.1467, 0.0317, 0.3251]], "relaxed_in": "r²SCAN", "starting_structure": "a guess, made by putting other elements into another crystal's structure, and relaxing or resizing it with learned potentials"}, "ground_state": {"method": "r²SCAN", "program": "dft", "energy_above_hull_meV_per_atom": 0, "magnetic_order": "none"}, "notes_on_the_results": {"notes": ["ε∞ is 8.69 and ε₀ is 11.0, and 1/ε∞ − 1/ε₀, as a mean over directions, is 0.0253. The longitudinal polar modes that screen most lie between 12 and 44 meV. One mean stands for them only roughly.", "Electrons, at Γ: the conductivity mass is 1.0, and α uses ⟨√m⟩² = 1.1. Summed over the polar modes, α is 0.71, and with a mean phonon of 19 meV the length √(ħ/2mω) is 13.4 Å. The polaron is bound by 13.7 meV, and its mass is 1.2. With the band's anisotropy, the coupling is taken to add to the polaron's mass as α = 0.81 would in a round band.", "Holes, at a point near k = (0.13, 0.48, 0): the conductivity mass is 1.6, and α uses ⟨√m⟩² = 1.6. Summed over the polar modes, α is 0.91, and with a mean phonon of 19 meV the length √(ħ/2mω) is 11.0 Å. The polaron is bound by 17.6 meV, and its mass is 1.9.", "With so narrow a calculated gap, ε∞ and a light band's mass can be far off, and the polarons' values with them.", "The remaining notes are on the crystal's structure and ground state.", "At its size, the gap in r²SCAN is typically 20 to 40% too narrow, by our tests, and can be under half the real one."]}, "run_times": {"this_property": ["r²SCAN DFPT Γ-point phonons, permittivity and Born charges with their ground state (14 atoms, 75 k-points, further k-points of its own for the field's response): 53 s on 16 vCPUs (AMD EPYC).", "r²SCAN single point with band energies, 2 runs (14 atoms, 75 k-points): 9 s (bands at 49 k-points) and 26 s (bands at 197 k-points) on 16 vCPUs (AMD EPYC).", "r²SCAN single point with band energies (14 atoms, 75 k-points, bands at 1 k-point): 9 s on 4 vCPUs (AMD EPYC).", "Together these used 24 vCPU-minutes."]}}